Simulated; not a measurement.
{"formula": "Rb3Ga2F9", "space_group": "P6_3/mmc", "property": "electric field gradients and quadrupole couplings", "method": {"name": "r²SCAN", "program": "dft", "known_error": "In our tests on 74 crystals, 83 quadrupole couplings of various elements lay typically 10% from the measured ones, and within 25% four times in five, though small ones can be far off."}, "notes": ["The gradients are for atoms at rest. Vzz is the tensor's principal value of largest size. A coupling is the size of eQVzz/h, for the isotope's tabulated quadrupole moment Q (Stone, IAEA, INDC(NDS)-0833, 2021). A site's number counts its element's sites in the structure's order.", "The remaining notes are on the crystal's structure and ground state.", "The gap of a halide in r²SCAN is typically 25 to 35% too narrow, by our tests."], "values": {"sites": {"Rb1": {"Vzz_1e21_V_per_m2": -2.79, "asymmetry": 0.0, "isotope": "87Rb", "quadrupole_coupling_size_MHz": 9.02, "highest_NQR_line_MHz": 4.51}, "Rb2": {"Vzz_1e21_V_per_m2": 3.17, "asymmetry": 0.0, "isotope": "87Rb", "quadrupole_coupling_size_MHz": 10.2, "highest_NQR_line_MHz": 5.11}, "Ga": {"Vzz_1e21_V_per_m2": 2.43, "asymmetry": 0.0, "Vzz_axis": "along c", "isotope": "69Ga", "quadrupole_coupling_size_MHz": 10.1, "highest_NQR_line_MHz": 5.03}, "F1": {"Vzz_1e21_V_per_m2": -7.24, "asymmetry": 0.21}, "F2": {"Vzz_1e21_V_per_m2": 9.07, "asymmetry": 0.02}}}, "structure": {"cell": {"a": 6.015, "c": 15.183}, "sites": [["Rb", "2b", 0, 0, 0.25], ["Rb", "4f", "1/3", "2/3", 0.0746], ["Ga", "4f", "1/3", "2/3", 0.658], ["F", "6h", 0.529, 0.058, 0.25], ["F", "12k", 0.1817, 0.3634, 0.5986]], "relaxed_in": "r²SCAN", "starting_structure": "a calculated one from the Alexandria database"}, "ground_state": {"method": "r²SCAN", "program": "dft", "energy_above_hull_meV_per_atom": 28, "magnetic_order": "none"}, "notes_on_the_results": {"notes": ["By Löwdin's projections, Ga's p orbital along the axis of Vzz holds 0.39 electrons, and the two across it 0.39 each on average. These counts move charge from anions to cations, so they compare only between sites with like neighbours, and to about 0.03 electron. In our tests an imbalance of under 0.2 electron followed the gradient poorly."]}, "run_times": {"this_property": ["r²SCAN single point with electric field gradients (28 atoms, 108 k-points): 24 s on 4 vCPUs (Intel Xeon).", "r²SCAN single point (28 atoms, 108 k-points): 34 s on 4 vCPUs (Intel Xeon).", "Together these used 3.9 vCPU-minutes."]}}